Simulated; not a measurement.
{"formula": "ScGe2", "space_group": "Cmcm", "property": "Raman spectrum", "method": {"name": "harmonic modes at Γ, from force constants by perturbation theory in r²SCAN", "program": "The DFT code, with our own scripts for the modes and their symmetries", "known_error": "In our tests on 8 metals, half of 23 measured Raman lines were met within 2.1%, but three were 13 to 15% off."}, "notes": ["Only a few kinds of bond are examined in naming a mode's motion, so it may also stretch others.", "The lines' areas aren't calculated.", "The k-points can move a metal's low modes far: in our tests a denser mesh raised one by half in one metal, and made a large imaginary one real in another."], "caution": "Some of these results are doubtful; see the notes after them.", "structure": {"cell": {"a": 3.862, "b": 15.099, "c": 3.786}, "sites": [["Sc", "4c", 0, 0.103, 0.25], ["Ge", "4c", 0, 0.4444, 0.25], ["Ge", "4c", 0, 0.7482, 0.25]], "relaxed_in": "r²SCAN", "starting_structure": "a calculated one from the Materials Project"}, "values": {"lines_allowed_by_symmetry": 9, "strongest_line_cm-1": null, "strongest_line_percent_of_area": null, "strongest_line_efficiency_1e-9_per_cm_per_sr": null, "total_efficiency_1e-9_per_cm_per_sr": null, "lines": [{"frequency_cm-1": 109, "symmetry": "Ag", "kinetic_energy_and_motion": "Ge 100%"}, {"frequency_cm-1": 115, "symmetry": "B1g", "kinetic_energy_and_motion": "Ge 78%, Sc 22%"}, {"frequency_cm-1": 143, "symmetry": "B1g", "kinetic_energy_and_motion": "Ge 100%; stretches Ge–Ge"}, {"frequency_cm-1": 153, "symmetry": "B3g", "kinetic_energy_and_motion": "Ge 92%; stretches Ge–Ge"}, {"frequency_cm-1": 175, "symmetry": "B3g", "kinetic_energy_and_motion": "Sc 50%, Ge 50%; stretches Ge–Ge"}, {"frequency_cm-1": 182, "symmetry": "Ag", "kinetic_energy_and_motion": "Ge 79%, Sc 21%; stretches Ge–Ge"}, {"frequency_cm-1": 232, "symmetry": "Ag", "kinetic_energy_and_motion": "Sc 79%, Ge 21%"}, {"frequency_cm-1": 242, "symmetry": "B1g", "kinetic_energy_and_motion": "Sc 78%, Ge 22%"}, {"frequency_cm-1": 270, "symmetry": "B3g", "kinetic_energy_and_motion": "Ge 58%, Sc 42%; stretches Ge–Ge"}], "optical_modes_by_where_symmetry_allows_them": {"Raman": "3Ag + 3B1g + 3B3g", "infrared": "2B1u + 2B2u + 2B3u"}}, "ground_state": {"method": "r²SCAN", "program": "dft", "energy_above_hull_meV_per_atom": 21, "magnetic_order": "none"}, "notes_on_the_results": {"notes": ["In r²SCAN the crystal has no gap, so any laser would be in resonance.", "A separate calculation of its harmonic spectrum, by frozen waves, found no imaginary mode at its own wavevectors.", "The remaining notes are on the crystal's structure and ground state.", "An estimate puts this formula's other structure higher. It rests on a stored DFT result in the DFT code's r²SCAN."]}, "run_times": {"this_property": ["r²SCAN DFPT Γ-point phonons with their ground state (6 atoms, 800 k-points): 5.9 min on 16 vCPUs (AMD EPYC)."]}}